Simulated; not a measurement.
{"formula": "La3Pt2Sn7", "space_group": "Cmmm", "property": "Bader charges", "method": {"name": "r²SCAN, with Bader's analysis of the density", "program": "our DFT code", "known_error": "In our tests on over 100 crystals, our DFT code's and VASP's mean charges of an element differed by 0.01 e in the median, and by about 0.3 e at most, in perchlorates, where our DFT code's match a calculation with all the electrons."}, "notes": ["Sites are numbered by element in the order of the structure's list, and are given only where an element's atoms differ by 0.05 e or more.", "A Bader charge is not an oxidation state: in a salt it's usually smaller, and in an alloy it also counts how the atoms share the space.", "Our own script averages the atoms' charges, and gives any maximum of the density on a bond between two like atoms of a non-metal or metalloid to those atoms.", "Electrons between the atoms, as in an electride, count as an atom's unless the density has a maximum there.", "The values leave out spin–orbit coupling.", "The remaining notes are on the crystal's structure and ground state.", "r²SCAN puts grey tin, the reference for Sn, about 0.1 eV per atom too far below white tin, the metal (against the real difference in Mehl et al., arXiv:2010.07168). So a metal's formation energy can be about 0.1 eV too high for each Sn atom, as our fit to measured intermetallics also finds, with a wide scatter. That changes its energy above the hull only where elemental Sn is a competing phase."], "values": {"mean_charges_e": {"La": 1.47, "Pt": -1.43, "Sn": -0.22}, "charges_of_unlike_sites_e": {"La1": 1.38, "La2": 1.52, "Sn1": -0.39, "Sn2": -0.56, "Sn3": -0.01, "Sn4": 0.0}, "mean_basin_volumes_Å3": {"La": 24.1, "Pt": 26.3, "Sn": 26.9}}, "structure": {"cell": {"a": 4.72, "b": 28.293, "c": 4.692}, "sites": [["La", "2a", 0, 0, 0], ["La", "4j", 0, 0.3177, 0.5], ["Pt", "4i", 0, 0.1304, 0], ["Sn", "2c", 0.5, 0, 0.5], ["Sn", "4i", 0, 0.2222, 0], ["Sn", "4i", 0, 0.4139, 0], ["Sn", "4j", 0, 0.0859, 0.5]], "relaxed_in": "r²SCAN", "starting_structure": "a guess, made by putting other elements into another crystal's structure, and relaxing or resizing it with learned potentials"}, "ground_state": {"method": "r²SCAN", "program": "our DFT code", "energy_above_hull_meV_per_atom": 19, "magnetic_order": "none"}, "run_times": {"this_property": ["Our DFT code, r²SCAN single point with Bader charges (12 atoms, 288 k-points): 21 s on 16 vCPUs (AMD EPYC)."]}}